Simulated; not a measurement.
{"formula": "Sr3C3Te", "space_group": "P-6m2", "property": "second-order optical susceptibility", "method": {"name": "r²SCAN perturbation theory to third order, for the electrons at low frequency with the ions held", "program": "The DFT code, with our own scripts for the figures over directions", "known_error": "In our tests on CdTe, ZnGeP₂, GaAs and ZnO, whose gaps in r²SCAN are under 1.5 eV, the largest entries were 1.2, 1.2, 1.35 and 3.2 times those measured with infrared light (ZnO's by Zu et al., arXiv:2304.14532), and a smaller entry was far rougher."}, "notes": ["The response has local fields but no excitons, and keeps r²SCAN's own gap, which is about 1.4 eV on its k-mesh, though a mesh can miss the band edges.", "d is half of χ⁽²⁾, in Voigt's notation with x along a and z along c. Symmetry, and Kleinman's at low frequency, gives the entries that aren't listed, and all change sign in the inverted crystal.", "A powder's d is Kurtz and Perry's root mean square over orientations, which ignores phase matching. The largest d is a size, without its sign.", "A direction in square brackets is a lattice vector's.", "The values leave out spin–orbit coupling.", "The remaining notes are on the crystal's structure and ground state.", "The gap in r²SCAN is typically 20 to 30% too narrow, by our tests.", "With spin–orbit coupling a gap in r²SCAN is usually too narrow, so it needn't be nearer the real one than the gap without."], "values": {"powder_d_pm_per_V": 7.28, "largest_d_with_pump_and_harmonic_polarised_alike_pm_per_V": 10.5, "light_polarised_for_that_d": "along [1 −1 0]", "d_pm_per_V": {"d22": -10.5}, "refractive_indices_for_light_polarised": {"across c": 2.185, "along c": 2.58}, "miller_ratio_pm_per_V": 0.085}, "structure": {"cell": {"a": 4.425, "c": 10.023}, "sites": [["Sr", "1a", 0, 0, 0], ["Sr", "2h", "1/3", "2/3", 0.2923], ["C", "1e", "2/3", "1/3", 0], ["C", "2i", "2/3", "1/3", 0.1332], ["Te", "1b", 0, 0, 0.5]], "relaxed_in": "r²SCAN", "starting_structure": "a calculated one from the Open Quantum Materials Database"}, "ground_state": {"method": "r²SCAN", "program": "dft", "energy_above_hull_meV_per_atom": 87, "magnetic_order": "none"}, "notes_on_the_results": {"notes": ["Miller's ratio is the powder's d over the cube of the mean linear susceptibility. The run bounds its own numerical error at 0.03 pm/V in an entry of d."]}, "run_times": {"this_property": ["r²SCAN DFPT Raman tensors and χ⁽²⁾ with their ground state (7 atoms, 75 k-points, 324-point k-mesh for the density and further k-points of its own for the field's response): 49 s on 16 vCPUs (Intel Xeon)."]}}